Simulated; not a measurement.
{"formula": "BiCrS2", "space_group": "P2_1/m", "property": "relaxed structure and formation energy", "method": {"name": "r²SCAN+rVV10", "program": "our DFT code"}, "notes": ["A learned potential took the relaxation's first steps, and DFT finished it. No distortion of lower symmetry was looked for, except any that an order of spins or orbitals brings, so the crystal may be unstable against one.", "The values with spin–orbit coupling rest on a further run, with no atom moved and the spins started along c. All the others leave it out. In our tests on six compounds, our DFT code and VASP differed by 0.01 eV per atom on average in the coupling's effect on the formation energy.", "The hull is built from a list of measured and predicted phases of these elements, in the same method. Most of those were relaxed by a learned potential and then loosely by DFT, which in a few left the potential's cell as it was.", "In our tests the cohesive energies of 22 transition metals missed by 0.4 eV per atom on average, and a compound carries its elements' errors in proportion.", "Without spin–orbit coupling, which lowers free atoms of Tl, Pb, Bi and Po, the cohesive energy is too high.", "The states at the Fermi level are averaged over about 0.1 eV.", "A label such as S1 counts that element's sites, in the structure's order.", "Without a U, r²SCAN+rVV10 can turn an insulating sulfide or selenide with moments into a metal, as r²SCAN did GaV₄S₈ in our tests, though most such metals had no gap in HSE06 either.", "r²SCAN+rVV10 can give a metal moments that are too large, or that the real one lacks, and can choose the wrong order."], "caution": "Some of these results are doubtful; see the notes after them.", "values": {"formation_energy_eV_per_atom": -0.772, "energy_above_hull_meV_per_atom": 0, "cohesive_energy_eV_per_atom": 3.88, "band_gap_eV": 0.0, "states_at_fermi_level_per_eV_per_atom": 0.13, "unenhanced_sommerfeld_coefficient_mJ_per_K2_per_mol_of_atoms": 0.3, "density_g_per_cm3": 6.27, "volume_Å3_per_atom": 21.51, "magnetic_order": "antiferromagnetic", "kind_of_order_is_decided_in_this_method": true, "net_moment_μB_per_formula_unit": 0.0, "formation_energy_with_spin_orbit_eV_per_atom": -0.755, "band_gap_with_spin_orbit_eV": 0.0, "states_at_fermi_level_with_spin_orbit_per_eV_per_atom": 0.15, "dimensions_of_bonding": 3, "is_polar": false, "nearest_neighbours_Å": {"Cr–S": 2.39, "Bi–S": 2.79}, "neighbours": {"Bi": "2 S at 2.79 Å (180° apart)", "Cr": "6 S (5 at 2.39 and 1 at 2.40 Å) [CrS₆ octahedron, angles 85 to 94°]", "S1": "3 Cr at 2.39 Å and 1 Bi at 2.79 Å", "S2": "3 Cr (2 at 2.39 and 1 at 2.40 Å) and 1 Bi at 2.79 Å"}, "shortest_distances_of_other_pairs_Å": {"Cr–Cr": 3.43, "Bi–Bi": 3.46}, "lowest_mixture_of_other_formulas": [{"formula": "Cr2S3", "space_group": "R-3", "share_of_atoms": 0.417, "formation_energy_eV_per_atom": -1.059, "structure_is_from": "the Materials Project"}, {"formula": "BiCrS3", "space_group": "Pnma", "share_of_atoms": 0.417, "formation_energy_eV_per_atom": -0.761, "structure_is_by_analogy": true}, {"formula": "Bi", "share_of_atoms": 0.167}], "energy_above_that_mixture_meV_per_atom": -14}, "structure": {"cell": {"a": 5.999, "b": 3.51, "c": 8.422, "beta": 104.04}, "sites": [["Bi", "2e", 0.25, 0.25, 0.0033], ["Cr", "2e", 0.7543, 0.25, 0.4992], ["S", "2e", 0.1402, 0.25, 0.6617], ["S", "2e", 0.3619, 0.25, 0.3452]], "relaxed_in": "r²SCAN+rVV10", "before_relaxation": {"source": "a calculated one from the Alexandria database", "space_group": "P3m1", "cell": {"a": 3.511, "c": 8.022}, "sites": [["Bi", "1a", 0, 0, 0], ["Cr", "1b", "1/3", "2/3", 0.4942], ["S", "1a", 0, 0, 0.3335], ["S", "1c", "2/3", "1/3", 0.6539]]}}, "notes_on_the_results": {"notes": ["The crystal's relaxation began in space group P3m1 with 4 atoms in the primitive cell, and didn't keep that symmetry.", "Through its 6 S, Cr shares edges with 6 Cr. That count leaves out Bi.", "The formation energy is relative to rhombohedral Bi, antiferromagnetic bcc Cr and orthorhombic S₈.", "Another structure of this formula, one from OQMD in space group R-3m, lies 1 meV per atom below the crystal, which counts as a tie, and has nearly the same volume.", "The pattern of the opposed spins is in doubt, since the order that was lowest in rougher runs seems to lack a change of structure by which the ground state gained."], "on_the_method": {"known_error": "On compounds with a large volume per atom in our tests, it missed measured formation enthalpies by 0.06 eV per atom and volumes by 1.7% on average. Its competing phases and elements may have used any of our builds. Put on one zero, their energies agreed within 0.13 meV per atom in nine of ten, but about one magnetic run in fifty ended in another state."}}, "run_times": {"relaxation_and_ground_state": ["The learned potential PET-OMat, first guess at the structure, which DFT may not use (4 atoms): 7 s on 4 vCPUs (AMD EPYC).", "Our DFT code, r²SCAN+rVV10 single point, 8 runs: from 6 s (4 atoms, 144 k-points, spin-polarised) to 12 s (8 atoms, 288 k-points, spin-polarised, light settings) on 4 vCPUs (AMD EPYC), summing to 79 s.", "Our DFT code, r²SCAN+rVV10 single point, 10 runs (spin-polarised): from 8 s (8 atoms, 288 k-points, light settings) to 16 s (16 atoms, 144 k-points, light settings) on 16 vCPUs (AMD EPYC), summing to 2.0 min.", "Our DFT code, r²SCAN+rVV10 relaxation, 15 runs (spin-polarised): from 9 s (4 atoms, 540 k-points, 6 steps) to 3.8 min (16 atoms, 1,000 k-points, 5 steps) on 16 vCPUs (AMD EPYC), summing to 13 min.", "Our DFT code, r²SCAN+rVV10 single point with band energies (16 atoms, 1,000 k-points, bands at 193 k-points, spin-polarised): 2.9 min on 16 vCPUs (AMD EPYC).", "Our DFT code, r²SCAN+rVV10 single point with density of states (16 atoms, 70 k-points, 560-point k-mesh for the density of states, spin-polarised): 41 s on 16 vCPUs (AMD EPYC).", "Our DFT code, r²SCAN+rVV10+SOC single point with density of states (16 atoms, 70 k-points, 560-point k-mesh for the density of states): 91 s on 16 vCPUs (AMD EPYC).", "Together these used 5.6 vCPU-hours."]}}